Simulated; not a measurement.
{"formula": "Ta2Ni9Sn", "space_group": "P4/mmm", "property": "orbital make-up of the electronic states", "method": {"name": "r²SCAN, with Löwdin's projections of the states", "program": "our DFT code", "known_error": "In our tests on 61 crystals, our DFT code and VASP agreed within 0.05 eV on a centre and 1 point on a share nine times in ten, but another choice of orbitals often changes a share by 10 to 60% of itself, and typically moves a centre by 0.1 eV, or by 0.3 for an early metal's d and 0.7 for a metal's p."}, "notes": ["Our DFT code projects the states on free atoms' orbitals, made orthogonal by Löwdin's method, and our own script averages over energy, so counts and shares are approximate.", "A shell's centre is the mean energy of the middle 80% of its filled states, over all its element's atoms, and its marks are the means around their 10% and 90% points. Its count includes its share of the bonds, so a formally empty shell has one too.", "Energies are from the Fermi level, and states are counted down to −12 eV, or −17 for Ta 5d, Sn 5s and Sn 5p. A shell may have gaps between its marks, so its centre is a mean and needn't be a level. Weight in a distant band can pull a mark far out, and the centre too.", "Densities of states are of both spins, and are converged to about 5%, except beside narrow peaks and in dips. Those at the Fermi level are averaged over about 0.1 eV, so beside a steep edge they take in its tail.", "The rest of the states lies in shells that aren't named, such as most elements' outer s, or in no orbital, as between the atoms. Most metals' empty p shells aren't projected on, so their neighbours' counts and shares take in part of that weight.", "These states are calculated without spin–orbit coupling, which would split Sn 5p and Ta 5d."], "caution": "The crystal's structure or ground state is in some doubt; see the notes after the results.", "structure": {"cell": {"a": 3.656, "c": 10.998}, "sites": [["Ta", "2g", 0, 0, 0.3317], ["Ni", "1c", 0.5, 0.5, 0], ["Ni", "2e", 0, 0.5, 0.5], ["Ni", "2h", 0.5, 0.5, 0.3392], ["Ni", "4i", 0, 0.5, 0.176], ["Sn", "1a", 0, 0, 0]], "relaxed_in": "r²SCAN", "starting_structure": "a calculated one from the Alexandria database"}, "values": {"filled_shells": {"Ta 5d": {"electrons_per_atom": 4.1, "centre_eV": -4.09, "lower_mark_eV": -5.9, "upper_mark_eV": -1.8}, "Ni 3d": {"electrons_per_atom": 8.8, "centre_eV": -2.64, "lower_mark_eV": -4.5, "upper_mark_eV": -1.3}, "Sn 5s": {"electrons_per_atom": 1.4, "centre_eV": -8.9, "lower_mark_eV": -11.0, "upper_mark_eV": -3.8}, "Sn 5p": {"electrons_per_atom": 3.2, "centre_eV": -4.59, "lower_mark_eV": -7.4, "upper_mark_eV": -1.1}}, "states_at_the_fermi_level_per_eV_per_atom": 0.44, "mean_states_per_eV_per_atom_in_ranges_from_the_fermi_level": {"−1.5 to 0 eV": 0.76, "−0.3 to 0 eV": 0.38, "0 to 0.3 eV": 1.27, "0 to 1.5 eV": 0.8}, "shares_at_the_fermi_level_percent": {"Ni 3d": 59, "Ta 5d": 19, "Sn 5p": 10, "the rest": 12}, "states_at_the_fermi_level_per_eV_per_atom_of_its_element": {"Ta 5d": 0.5, "Ni 3d": 0.35, "Sn 5s": 0.011, "Sn 5p": 0.55}}, "ground_state": {"method": "r²SCAN", "program": "our DFT code", "energy_above_hull_meV_per_atom": 43, "magnetic_order": "ferromagnetic", "kind_of_order_is_decided_in_this_method": false}, "notes_on_the_results": {"notes": ["Within 1.5 eV of the Fermi level the density of states, per eV and atom and averaged over about 0.1 eV, is highest (1.81) at the lower end of that range. Within 1.5 eV of the Fermi level it is lowest (0.19) at −0.45 eV.", "The remaining notes are on the crystal's structure and ground state.", "The magnetic order is undecided, since the lowest states are too close to rank with confidence. DFT often gives a metal weak moments that the real one lacks, so this one's may not be real."]}, "run_times": {"this_property": ["Our DFT code, r²SCAN single point with density of states (12 atoms, 400 k-points, 1,944-point k-mesh for the density of states, spin-polarised): 2.2 min on 16 vCPUs (Intel Xeon)."]}}